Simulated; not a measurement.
{"formula": "MoZn7", "space_group": "Fm-3m", "property": "Seebeck coefficient against doping and temperature", "of": {"carriers": "holes"}, "method": {"name": "Boltzmann equation at a constant relaxation time, on r²SCAN's bands with spin–orbit coupling", "program": "The DFT code and BoltzTraP2 26.3.1", "known_error": "In our tests on six undoped semimetals at 300 K, it had the wrong sign in four, and missed the measured coefficients by 9 to 177 μV/K. In later tests with the DFT code on ScAs and WSi₂, whose bands overlap by over 1 eV, it had the right signs, and missed their small coefficients by up to 7 μV/K. Our only test on a doped crystal whose bands overlap by over 0.1 eV in r²SCAN was Cu₃SbSe₄, which is really a semiconductor, and there it missed measured coefficients by up to 340 μV/K."}, "notes": ["Each mass is that of one parabolic band with as many holes and the same conductivity or Seebeck coefficient. Those are of the holes alone, and count the undoped crystal's own among them.", "While one sign of carrier conducts, the coefficient depends on how the relaxation time changes with energy, and not on its length. The second set of values has scattering in proportion to the density of states, which in doped crystals missed measurements by more, nearly always falling short, and sometimes had the wrong sign. Among undoped semimetals it had the measured sign in CoSi, NbP, NbAs, TaAs and ScAs, but on r²SCAN's bands not in Fe₂VAl.", "Doping only moves the Fermi level in the static crystal's bands, which is crude at 10²¹ per cm³. Phonon drag and polarons are left out, and whether the crystal can be so doped or so heated isn't calculated."], "caution": "Some of these results are doubtful; see the notes after them.", "structure": {"cell": {"a": 7.703}, "sites": [["Mo", "4a", 0, 0, 0], ["Zn", "4b", 0.5, 0.5, 0.5], ["Zn", "24d", 0, 0.25, 0.25]], "relaxed_in": "r²SCAN", "starting_structure": "a calculated one from the Materials Project"}, "values": {"net_doping_per_cm3": [1e+18, 1e+19, 1e+20, 1e+21], "seebeck_coefficient_microvolt_per_K": {"300 K": [2, 2, 2, 2], "600 K": [4, 4, 4, 4], "900 K": [4, 4, 4, 4]}, "seebeck_coefficient_with_scattering_by_density_of_states_microvolt_per_K": {"300 K": [9, 9, 9, 8], "600 K": [16, 16, 16, 16], "900 K": [15, 15, 16, 19]}, "conductivity_over_relaxation_time_1e18_per_ohm_m_s": {"300 K": [390, 390, 390, 400], "600 K": [390, 390, 390, 400], "900 K": [390, 390, 390, 400]}, "undoped_seebeck_coefficient_microvolt_per_K": {"300 K": 2, "600 K": 4, "900 K": 4}, "undoped_seebeck_coefficient_with_scattering_by_density_of_states_microvolt_per_K": {"300 K": 9, "600 K": 16, "900 K": 15}, "undoped_conductivity_over_relaxation_time_1e18_per_ohm_m_s": {"300 K": 390, "600 K": 390, "900 K": 390}, "undoped_carriers_of_each_sign_per_cm3": {"300 K": 3.9e+21, "600 K": 3.8e+21, "900 K": 3.9e+21}, "fermi_level_below_the_valence_band_top_eV": {"300 K": [0.31, 0.31, 0.32, 0.36], "600 K": [0.31, 0.31, 0.32, 0.37], "900 K": [0.32, 0.32, 0.32, 0.37]}, "conductivity_mass_in_electron_masses": {"300 K": [0.79, 0.79, 0.79, 0.76], "600 K": [0.78, 0.78, 0.77, 0.75], "900 K": [0.76, 0.76, 0.76, 0.74]}, "seebeck_mass_in_electron_masses": {"300 K": [2.2, 2.2, 2.2, 2.0], "600 K": [2.2, 2.2, 2.2, 2.0], "900 K": [2.1, 2.1, 2.1, 1.9]}, "highest_power_factor_over_relaxation_time_1e10_W_per_m_K2_s": {"300 K": 0.17, "600 K": 0.54, "900 K": 0.78}, "doping_at_that_power_factor_per_cm3": {"300 K": 1e+21, "600 K": 1e+17, "900 K": 1e+21}, "seebeck_coefficient_at_that_power_factor_microvolt_per_K": {"300 K": 2, "600 K": 4, "900 K": 4}, "overlap_of_these_bands_eV": 1.15}, "ground_state": {"method": "r²SCAN", "program": "dft", "energy_above_hull_meV_per_atom": 23, "magnetic_order": "none"}, "notes_on_the_results": {"notes": ["The undoped crystal's own electrons and holes change the coefficient by 10 μV/K or more up to 10²¹ per cm³ at 300 K, up to 10²¹ at 600 K and up to 10²¹ at 900 K, and the second set's often at heavier doping and lower temperature too. Those values hang on the overlap, and on giving electrons and holes the same relaxation time. HSE06 gives these bands no gap.", "The bands have an overlap of 1.15 eV, against an overlap of 1.11 eV without spin–orbit coupling. A narrow gap or an overlap can change much with the method, and these results with it.", "Within 0.3 eV of their top, the valence bands have maxima at W (6 valleys). Valleys with a barrier of under 15 meV between them count as one.", "BoltzTraP2 interpolated the bands from 613 k-points that symmetry leaves distinct, and misses further points in and around the overlap by about 2 meV.", "If the real crystal has a gap, even HSE06 may leave it too narrow or closed, since the structure was relaxed without one, which can move the bonds that set it.", "The undoped values hang on the overlap, and the coefficient above all on the assumption that electrons and holes have the same relaxation time.", "The highest power factor is sought among the dopings of 10¹⁷ to 10²¹ per cm³ that give the coefficient the carriers' own sign, and leave the Fermi level within 0.5 eV of the overlap. At 300, 600 and 900 K it is still rising at one of those limits. At 300, 600 and 900 K its coefficient is under 100 μV/K in size, so the carriers' own conduction of heat would leave a poor thermoelectric."]}, "run_times": {"this_property": ["r²SCAN+SOC single point with band energies, 4 runs (8 atoms, 432 k-points): from 8 s (bands at 20 k-points) to 25 s (bands at 257 k-points) on 16 vCPUs (AMD EPYC), summing to 72 s.", "BoltzTraP2, band interpolation and Boltzmann transport (8 atoms, 9 bands, 613 irreducible k-points): 28 s on 4 vCPUs (AMD EPYC).", "BoltzTraP2, band interpolation and search for valleys (8 atoms, 9 bands, 613 irreducible k-points): 20 s on 4 vCPUs (AMD EPYC).", "Together these used 22 vCPU-minutes."]}}